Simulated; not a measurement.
{"formula": "Ca3Y3MgTe8", "space_group": "R-3m", "property": "plasma frequency and Fermi velocity", "method": {"name": "r²SCAN+rVV10", "program": "The DFT code and BoltzTraP2 26.3.1", "known_error": "In our tests on 28 metals, its plasma frequencies missed the measured ones by 13% in the median and were mostly too high, most of all in the magnets Fe and FeSn, at 1.7 and 2.6 times the measured."}, "notes": ["BoltzTraP2 interpolated the bands from 146 irreducible k-points. The sums over the Fermi surface are at 300 K, without spin–orbit coupling. The plasma frequency is Drude's, unscreened. All electrons are taken to have one mean free path λ, which isn't calculated. Correlations that make electrons heavier are left out."], "values": {"plasma_frequency_eV": 2.32, "rms_fermi_velocity_1e5_m_per_s": 5.35, "resistivity_times_mean_free_path_1e-16_ohm_m2": 49.1, "lowest_plasma_frequency_eV": 2.2, "highest_plasma_frequency_eV": 2.38, "resistivity_times_mean_free_path_along_best_axis_1e-16_ohm_m2": 47.4, "resistivity_times_mean_free_path_along_worst_axis_1e-16_ohm_m2": 53.0}, "structure": {"cell": {"a": 8.713, "c": 21.767}, "sites": [["Ca", "9d", 0.5, 0, 0.5], ["Y", "9e", 0.5, 0, 0], ["Mg", "3a", 0, 0, 0], ["Te", "6c", 0, 0, 0.2516], ["Te", "18h", 0.1645, 0.8355, 0.0796]], "relaxed_in": "r²SCAN+rVV10", "starting_structure": "a calculated one from the Alexandria database"}, "ground_state": {"method": "r²SCAN+rVV10", "program": "dft", "energy_above_hull_meV_per_atom": 40, "magnetic_order": "none"}, "notes_on_the_results": {"notes": ["The plasma frequency is 2.38 eV in the ab plane and 2.20 along c, with a root mean square of 2.32. On their own k-mesh, these sums have 0.23 states per eV and atom at the Fermi level.", "The resistivity times λ is 47.4 × 10⁻¹⁶ Ω m² in the ab plane and 53.0 along c, with a harmonic mean of 49.1.", "The remaining notes are on the crystal's structure and ground state.", "The ground state's Fermi level lies about 0.5 eV above a gap of about 1.1 eV, with 1 electron between them for every 15 atoms."]}, "run_times": {"this_property": ["r²SCAN+rVV10 single point with band energies, 5 runs (15 atoms, 98 k-points): from 12 s (bands at 28 k-points) to 1.7 min (bands at 320 k-points) on 16 vCPUs (Intel Xeon), summing to 4.5 min.", "BoltzTraP2, band interpolation and Boltzmann transport, 3 runs (15 atoms, 3 bands): from 2 s (28 irreducible k-points) to 2 s (146 irreducible k-points) on 4 vCPUs (Intel Xeon), summing to 6 s.", "Together these used 72 vCPU-minutes."]}}